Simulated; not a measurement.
{"formula": "CaGe(BO3)2", "space_group": "R-3", "property": "point defect", "of": {"defect": "Ge on B's site"}, "method": {"name": "DD-RSH-CAM supercell at one k-point, with the atoms held where r²SCAN left them after a search in PBEsol, and corrected for its size", "program": "VASP 6.6.1, with our DFT code for the band gap and the permittivities, and pydefect 0.10.1 for the correction"}, "notes": ["Charges from +1 to −1 were calculated, in a supercell of 110 atoms whose images lie 10.8 Å apart. There, at one mean-value k-point, away from Γ, VASP relaxed ten defect structures with PBEsol, and then, with r²SCAN, the best at each charge that the defect held. A relaxation stops, often at its first step in the second functional, once it is predicted to gain under 4 meV more in the first or 8 meV in the second, and that gain is counted. One that runs out of steps may have up to 50 meV left. The size correction (after Kumagai and Oba) uses a static permittivity of 7.5 to 9.4 by axis.", "Only the nearest neighbours are listed, so longer bonds may be left out.", "In our tests on nine oxides of Zn, Cd or main-group metals, DD-RSH-CAM's gap was always wider than the measured one, by 0.7 eV on average. So this gap may be too wide, and levels may lie nearer one edge or both than is given.", "The remaining notes are on the crystal's structure and ground state.", "The gap in r²SCAN is typically 20 to 30% too narrow, by our tests."], "caution": "Some of these results are doubtful; see the notes after them.", "values": {"host_band_gap_eV": 8.97, "stable_charges": [1, -1], "transition_levels": [{"charges": "+1/-1", "above_valence_band_eV": 6.43, "below_conduction_band_eV": 2.54}]}, "structure": {"cell": {"a": 4.708, "c": 15.637}, "sites": [["Ca", "3a", 0, 0, 0], ["Ge", "3b", 0, 0, 0.5], ["B", "6c", 0, 0, 0.2335], ["O", "18f", 0.0207, 0.4013, 0.9042]], "relaxed_in": "r²SCAN", "starting_structure": "a calculated one, made by putting other elements into a structure from the Materials Project or the Crystallography Open Database and relaxing it with the learned potential PET-OMat"}, "ground_state": {"method": "r²SCAN", "program": "our DFT code", "energy_above_hull_meV_per_atom": 6, "magnetic_order": "none"}, "notes_on_the_results": {"notes": ["VASP then ran DD-RSH-CAM on three of the defect's structures and on the perfect cell, with the atoms held. Those are the states that were stable in r²SCAN or might become so, and the hybrid hasn't tested any other charge. The valence-band top is the perfect cell's highest level, moved by r²SCAN's step from its k-point to the true top, and the gap of 9.0 eV is DD-RSH-CAM's by our DFT code. DD-RSH-CAM's share of exact exchange falls from 100% at short range to 32% at long range, which is the inverse of the crystal's electronic permittivity, and is half way between at 0.3 Å.", "As the Fermi level rises through the gap, the defect's charge goes from +1 to −1. (+1/−1) lies 6.43 eV above the valence-band top and 2.54 eV below the conduction-band bottom. It takes more than one electron at once (negative U), and there the charge 0 lies 0.14 eV higher.", "Counting from the valence-band top, the study from r²SCAN's energies, in HSE06's gap of 6.7 eV, has (+1/−1) at 4.79 eV. That puts (+1/−1) 1.91 eV below HSE06's conduction-band bottom.", "At a charge of +1, it has 6 O at 1.78 to 2.07 Å, where B had 3 O at 1.38 Å, and lies 0.7 Å off the site. At a charge of −1, it has 3 O at 1.84 Å, where B had 3 O at 1.38 Å, and lies 0.8 Å off the site.", "At a charge of 0, DD-RSH-CAM leaves a force of 1.4 eV/Å, net of any in the perfect cell, on an atom of a localised state that misses being stable by 0.14 eV, so that state might gain up to some tenths of an eV by relaxing."], "on_the_method": {"known_error": "This sort of defect wasn't checked systematically, but donors' levels deeper than 0.1 eV were 0.4 eV from measured ones on average, and anion vacancies' 0.2 eV."}}, "run_times": {"this_property": ["Our DFT code, r²SCAN DFPT permittivity and Born charges with their ground state (10 atoms, 100 k-points, further k-points of its own for the field's response): 8 s on 4 vCPUs (AMD EPYC 9R45).", "Our DFT code, RPA@r²SCAN dielectric matrix at one q-point with its ground state (10 atoms, 4 k-points, 898 empty bands, 150 eV screening cutoff): 8 s on 16 vCPUs (AMD EPYC).", "Our DFT code, DD-RSH-CAM single point (10 atoms, 4×4×4 k-mesh): 9 s on 16 vCPUs (AMD EPYC).", "Our DFT code, DD-RSH-CAM's screened stand-in single point with band energies (10 atoms, 4×4×4 k-mesh, bands at 1 k-point): 22 s on 16 vCPUs (AMD EPYC).", "Our DFT code, r²SCAN single point (10 atoms, 100 k-points): 3 s on 4 vCPUs (Intel Xeon 6975P-C).", "Our DFT code, HSE06 single point with band energies (10 atoms, 4×4×4 k-mesh, bands at 1 k-point): 20 s on 16 vCPUs (Intel Xeon).", "Our DFT code, r²SCAN single point with band energies (10 atoms, 196 k-points, bands at 4 k-points): 4 s on 4 vCPUs (AMD EPYC).", "Our DFT code, r²SCAN DFPT Γ-point phonons, permittivity and Born charges with their ground state (10 atoms, 100 k-points, further k-points of its own for the field's response): 17 s on 4 vCPUs (Intel Xeon 6975P-C).", "pydefect, finite-size charge corrections, 11 runs: 1 to 4 s each on 4 vCPUs (AMD EPYC), summing to 30 s.", "Its runs, timed or not, include those on the perfect crystal, and the semilocal search for the defect's structures."]}}